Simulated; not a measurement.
{"material": "amorphous SiO₂/largely crystalline HfO₂ with an oxide layer of 75% La and 25% Sn", "family": "dipole layers between amorphous silica and largely crystalline hafnia", "design": {"dopant": "Sn", "codopant": "La", "share": 75}, "added_cations_1e14_per_cm2": {"La": 5.44, "Sn": 1.81}, "method": "Learned potentials made this structure. NEP89 quenched the two films, and PET-MAD relaxed them, and then, with every mass set to 25 u, melted the middle of the stack at 5000 K, held it at 3200 K for 4.5 ps, cooled it to 1400 K in 9 ps and then to 100 K, and relaxed it. r²SCAN at 500 eV (PAW, Γ point, dipole correction) then relaxed it for up to 12 steps, towards 0.12 eV/Å. Atoms tagged 0 stayed where the potentials put them, and those tagged 2 moved as one body. The undoped stacks' and crystalline oxides' values were calculated beforehand in the DFT code, with the same PAW files. A threshold shift is the vacuum step of a blank, which is the same stack with a layer of HfO₂, less this stack's.", "check_against_measurements": "This method missed its check: for six elements, differences between mean shifts were 0.32 V off, where 0.25 was allowed and predicting no change gives 0.44. That supports a large change's direction, and not its size. The other quantities are unchecked. No measured shift was compared for Sn.", "limits": "There is no silicon channel, gate metal or fixed charge, and the layer was put at the interface by hand. The potentials have no explicit long-range electrostatics. PET-MAD's energies favour large dipoles more than r²SCAN's do, so it probably exaggerates differences between layers. The slab's free faces can set its gap. The melt's height is fixed by an assumed volume for each oxide, which the added thickness mostly repeats.", "note": "This is one small glass. Its step scatters from glass to glass by 0.6 to 1.2 V, depending on the layer, so only the mean of many is a prediction. A state's shares are as the DFT code divides it among the atoms, and another division would give other shares.", "zero_of_the_shifts": "The blank only adds HfO₂ to HfO₂, which should shift nothing, yet its vacuum step lies 0.26 ± 0.05 V from that of the stack with no layer, for an unknown cause. So the zero of these shifts is unsure by about that much, and those from the blank were mostly more negative than the measured ones.", "threshold_shift_of_all_cells_V": {"mean": -0.511, "standard_error": 0.065, "cells": 123, "mean_from_the_stack_with_no_layer": -0.237}, "r2SCAN": {"vacuum_step_hafnia_less_silica_eV": -0.741, "slab_gap_eV": 3.539, "highest_filled_state_shares": {"O": 0.95, "Si": 0.02, "Hf": 0.02, "La": 0.01, "Sn": 0.0}, "lowest_empty_state_shares": {"O": 0.52, "Si": 0.02, "Hf": 0.25, "La": 0.01, "Sn": 0.21}, "threshold_shift_V": 0.287, "largest_force_left_eV_per_angstrom": 0.109, "dopants": {"La": {"effective_coordination_number": 6.11, "oxygen_bond_angstrom": 2.468, "share_of_its_oxygens_on_Si": 0.72, "share_of_its_oxygens_on_Hf": 0.45}, "Sn": {"effective_coordination_number": 5.18, "oxygen_bond_angstrom": 2.033, "share_of_its_oxygens_on_Si": 0.36, "share_of_its_oxygens_on_Hf": 0.73}}, "Si_O_Si_bridges": 35, "oxygens_on_one_Si": 26, "O_O_bonds": 0}, "structure_from_the_learned_potentials": {"cell_angstrom": [10.5, 10.5, 30.0], "elements": "O O Si Si Si O O O Si O O Si O O Si O Si O Si Si O O O O O Si O Si O O O O Si O Si Si O O Si O O O O Si O O O O O O Si O O Si O O O O O O Si O Si O Si Si O O O Si Si O O O O O O O Hf O O Hf O Hf O Hf Hf O Hf O Hf Hf O O Hf O O O Hf O O O O O O Hf O O Hf O O Hf O O Hf O Hf O Hf O Hf Hf Hf O Hf O Hf O O O Hf O O O O O O O O O Hf O O Hf La La O La La La O O O O O O O O O La O O Sn Sn O", "tags": "111000111001100110111010000111100000001000100111101011110011111010111000221111211121221112211211222122211221112111112111122122111212121122111112111111111111111111111", "positions_angstrom": [[5.035, 8.663, 10.71], [10.1, 1.086, 10.237], [1.806, 7.236, 11.177], [5.177, 0.056, 7.046], [10.236, 8.836, 7.432], [8.065, 0.122, 8.745], [4.063, 2.393, 13.038], [3.6, 0.312, 10.376], [7.652, 8.541, 16.48], [1.141, 4.42, 7.826], [4.697, 5.555, 5.865], [2.566, 2.094, 12.576], [6.131, 0.415, 11.112], [2.021, 5.082, 5.461], [1.091, 3.98, 6.259], [3.367, 6.802, 11.522], [9.86, 1.647, 18.246], [6.965, 6.523, 7.009], [9.314, 10.317, 9.741], [4.603, 4.0, 9.378], [1.352, 6.428, 9.795], [5.476, 10.496, 8.609], [8.173, 6.476, 9.491], [4.266, 1.364, 6.647], [8.49, 2.088, 7.016], [3.159, 6.142, 5.991], [2.283, 10.496, 5.675], [5.046, 10.172, 10.126], [0.988, 7.096, 12.62], [2.165, 2.295, 10.913], [5.517, 7.296, 12.988], [9.384, 10.019, 6.636], [2.674, 8.983, 6.189], [4.204, 9.258, 6.767], [2.622, 1.268, 6.659], [8.585, 3.684, 6.672], [8.774, 4.814, 7.853], [2.877, 6.382, 7.578], [2.913, 1.556, 9.604], [6.706, 0.15, 6.44], [2.934, 7.616, 5.307], [1.292, 8.655, 7.021], [5.233, 3.812, 20.041], [8.154, 0.487, 7.167], [1.854, 2.555, 6.081], [8.496, 9.467, 10.918], [3.174, 4.727, 9.504], [7.402, 9.561, 13.208], [5.311, 3.979, 10.773], [9.471, 7.399, 7.239], [6.84, 2.624, 15.959], [7.084, 4.106, 6.082], [7.084, 5.858, 11.64], [7.49, 10.369, 11.83], [8.536, 9.687, 15.838], [3.797, 8.918, 13.211], [10.009, 3.853, 5.826], [5.543, 4.683, 8.229], [8.886, 2.832, 18.804], [8.097, 3.677, 10.555], [8.263, 5.277, 10.651], [5.658, 4.777, 13.746], [4.391, 7.948, 12.037], [2.164, 1.002, 8.219], [6.47, 6.015, 13.115], [2.068, 5.464, 8.642], [1.694, 3.231, 13.422], [4.101, 2.485, 9.023], [5.398, 3.406, 16.042], [8.352, 6.4, 7.871], [6.032, 5.204, 6.755], [10.206, 9.215, 9.012], [9.366, 3.36, 23.048], [1.86, 10.221, 22.429], [2.313, 1.774, 20.841], [2.394, 1.965, 16.096], [2.418, 6.848, 18.907], [7.698, 6.356, 14.107], [3.303, 8.621, 22.878], [7.053, 1.661, 14.689], [7.59, 4.378, 21.01], [4.112, 8.364, 15.357], [9.945, 8.704, 24.693], [5.913, 3.765, 22.062], [1.891, 1.626, 24.354], [3.072, 1.584, 22.691], [8.776, 8.869, 19.526], [4.974, 5.661, 21.849], [1.635, 9.26, 13.246], [4.12, 3.403, 22.844], [8.677, 1.442, 22.844], [0.856, 0.195, 20.59], [5.002, 9.582, 19.951], [6.801, 4.777, 23.589], [6.022, 10.263, 21.718], [9.877, 1.983, 13.93], [9.757, 7.054, 22.807], [7.203, 7.767, 24.619], [5.928, 6.641, 23.668], [0.813, 2.205, 18.842], [9.871, 10.196, 22.553], [1.496, 3.576, 22.555], [1.972, 8.672, 24.508], [6.703, 1.947, 22.273], [7.312, 9.172, 18.024], [0.617, 6.947, 24.268], [1.714, 6.836, 22.569], [0.51, 5.065, 19.189], [6.802, 6.079, 20.121], [2.453, 4.992, 20.842], [1.883, 5.052, 24.577], [8.683, 0.363, 14.274], [2.207, 10.313, 19.011], [9.968, 1.564, 16.645], [6.828, 2.869, 19.058], [6.753, 0.982, 19.917], [8.71, 5.264, 22.809], [0.179, 8.565, 20.243], [0.663, 3.523, 20.641], [4.625, 1.616, 18.424], [1.014, 6.67, 20.523], [3.014, 5.197, 22.869], [0.503, 3.409, 24.249], [5.111, 6.685, 19.108], [8.373, 8.564, 23.214], [9.887, 1.444, 24.536], [3.404, 8.646, 19.088], [10.252, 5.154, 21.413], [6.228, 8.239, 15.778], [7.37, 10.357, 23.212], [3.742, 5.202, 19.328], [9.907, 5.235, 24.589], [4.082, 6.437, 15.686], [5.387, 8.412, 22.431], [7.406, 6.799, 22.133], [2.837, 8.261, 20.972], [3.933, 6.788, 23.929], [4.298, 0.045, 23.116], [8.486, 6.922, 19.495], [10.12, 1.788, 21.204], [2.745, 1.89, 18.051], [7.742, 9.173, 21.094], [0.774, 4.386, 15.952], [0.679, 10.294, 24.142], [9.189, 7.531, 12.669], [10.062, 2.851, 11.599], [7.948, 3.813, 16.056], [9.567, 5.083, 17.453], [6.422, 5.743, 16.186], [6.226, 2.835, 12.356], [7.069, 4.857, 18.423], [3.135, 3.873, 18.034], [4.34, 9.337, 17.284], [8.195, 1.256, 12.263], [1.946, 0.69, 13.015], [10.145, 9.542, 13.544], [9.729, 0.196, 19.008], [8.42, 7.141, 16.746], [2.234, 8.84, 15.157], [3.446, 4.174, 15.031], [6.921, 1.674, 17.333], [1.79, 8.852, 11.176], [0.638, 2.571, 15.274], [5.796, 0.028, 18.309], [9.63, 5.461, 11.494]]}, "structure_after_r2SCAN": {"cell_angstrom": [10.5, 10.5, 30.0], "elements": "O O Si Si Si O O O Si O O Si O O Si O Si O Si Si O O O O O Si O Si O O O O Si O Si Si O O Si O O O O Si O O O O O O Si O O Si O O O O O O Si O Si O Si Si O O O Si Si O O O O O O O Hf O O Hf O Hf O Hf Hf O Hf O Hf Hf O O Hf O O O Hf O O O O O O Hf O O Hf O O Hf O O Hf O Hf O Hf O Hf Hf Hf O Hf O Hf O O O Hf O O O O O O O O O Hf O O Hf La La O La La La O O O O O O O O O La O O Sn Sn O", "tags": "111000111001100110111010000111100000001000100111101011110011111010111000221111211121221112211211222122211221112111112111122122111212121122111112111111111111111111111", "positions_angstrom": [[5.009, 8.634, 10.631], [10.126, 1.105, 10.177], [1.774, 7.271, 11.14], [5.177, 0.056, 7.046], [10.236, 8.836, 7.432], [8.065, 0.122, 8.745], [4.024, 2.466, 13.004], [3.591, 0.318, 10.372], [7.576, 8.672, 16.381], [1.141, 4.42, 7.826], [4.697, 5.555, 5.865], [2.537, 2.166, 12.517], [6.105, 0.392, 11.102], [2.021, 5.082, 5.461], [1.091, 3.98, 6.259], [3.325, 6.823, 11.508], [9.777, 1.816, 18.088], [6.965, 6.523, 7.009], [9.326, 10.33, 9.727], [4.6, 4.014, 9.377], [1.336, 6.434, 9.772], [5.476, 10.496, 8.609], [8.181, 6.505, 9.477], [4.266, 1.364, 6.647], [8.49, 2.088, 7.016], [3.159, 6.142, 5.991], [2.283, 10.496, 5.675], [5.025, 10.162, 10.109], [0.959, 7.16, 12.586], [2.161, 2.33, 10.86], [5.476, 7.333, 12.948], [9.384, 10.019, 6.636], [2.674, 8.983, 6.189], [4.204, 9.258, 6.767], [2.622, 1.268, 6.659], [8.585, 3.684, 6.672], [8.774, 4.814, 7.853], [2.877, 6.382, 7.578], [2.921, 1.562, 9.589], [6.706, 0.15, 6.44], [2.934, 7.616, 5.307], [1.292, 8.655, 7.021], [5.158, 3.999, 19.879], [8.154, 0.487, 7.167], [1.854, 2.555, 6.081], [8.505, 9.482, 10.904], [3.156, 4.709, 9.498], [7.393, 9.61, 13.191], [5.285, 4.081, 10.781], [9.471, 7.399, 7.239], [6.793, 2.732, 15.824], [7.084, 4.106, 6.082], [7.093, 5.959, 11.6], [7.483, 10.382, 11.797], [8.505, 9.797, 15.77], [3.782, 9.002, 13.108], [10.009, 3.853, 5.826], [5.543, 4.683, 8.229], [8.793, 2.992, 18.63], [8.041, 3.721, 10.534], [8.248, 5.314, 10.634], [5.643, 4.815, 13.663], [4.361, 7.972, 11.978], [2.164, 1.002, 8.219], [6.447, 6.062, 13.062], [2.068, 5.464, 8.642], [1.643, 3.326, 13.299], [4.135, 2.482, 9.037], [5.346, 3.495, 15.95], [8.352, 6.4, 7.871], [6.032, 5.204, 6.755], [10.206, 9.215, 9.012], [9.293, 3.57, 22.872], [1.787, 10.43, 22.253], [2.242, 1.996, 20.651], [2.332, 2.11, 15.975], [2.352, 7.044, 18.742], [7.658, 6.42, 14.066], [3.229, 8.831, 22.702], [7.008, 1.756, 14.56], [7.517, 4.591, 20.86], [4.073, 8.47, 15.224], [9.871, 8.914, 24.517], [5.84, 3.968, 21.896], [1.818, 1.836, 24.178], [2.998, 1.794, 22.515], [8.712, 9.042, 19.376], [4.908, 5.875, 21.651], [1.604, 9.339, 13.169], [4.047, 3.612, 22.668], [8.604, 1.651, 22.667], [0.771, 0.395, 20.43], [4.923, 9.755, 19.776], [6.728, 4.986, 23.412], [5.957, 10.47, 21.542], [9.838, 2.098, 13.817], [9.684, 7.264, 22.631], [7.13, 7.977, 24.443], [5.855, 6.85, 23.492], [0.728, 2.394, 18.66], [9.798, 10.405, 22.377], [1.422, 3.786, 22.378], [1.898, 8.882, 24.332], [6.622, 2.154, 22.086], [7.22, 9.325, 17.905], [0.544, 7.157, 24.092], [1.641, 7.046, 22.393], [0.462, 5.244, 19.014], [6.732, 6.268, 19.963], [2.385, 5.205, 20.671], [1.81, 5.261, 24.401], [8.686, 0.46, 14.206], [2.127, 10.526, 18.846], [9.898, 1.686, 16.486], [6.721, 3.025, 18.883], [6.672, 1.145, 19.766], [8.637, 5.474, 22.633], [0.122, 8.765, 20.082], [0.613, 3.727, 20.457], [4.579, 1.801, 18.277], [0.927, 6.864, 20.361], [2.941, 5.407, 22.693], [0.429, 3.619, 24.072], [5.076, 6.825, 18.86], [8.3, 8.774, 23.038], [9.813, 1.654, 24.36], [3.306, 8.852, 18.915], [10.19, 5.357, 21.245], [6.166, 8.372, 15.661], [7.297, 10.567, 23.036], [3.662, 5.401, 19.147], [9.834, 5.444, 24.413], [4.035, 6.542, 15.563], [5.314, 8.622, 22.255], [7.325, 7.016, 21.963], [2.772, 8.474, 20.799], [3.859, 6.997, 23.753], [4.225, 0.255, 22.94], [8.435, 7.1, 19.375], [10.058, 1.997, 21.038], [2.683, 2.058, 17.924], [7.673, 9.361, 20.928], [0.692, 4.539, 15.78], [0.605, 10.504, 23.966], [9.167, 7.566, 12.662], [10.062, 2.9, 11.515], [7.887, 3.926, 15.912], [9.513, 5.232, 17.289], [6.33, 5.862, 16.131], [6.211, 2.835, 12.288], [7.022, 5.007, 18.285], [3.069, 4.041, 17.886], [4.264, 9.527, 17.111], [8.189, 1.28, 12.179], [1.915, 0.772, 12.976], [10.127, 9.634, 13.473], [9.652, 0.378, 18.866], [8.33, 7.276, 16.657], [2.172, 8.873, 15.053], [3.416, 4.285, 14.889], [6.885, 1.768, 17.184], [1.765, 8.884, 11.103], [0.585, 2.713, 15.153], [5.718, 0.193, 18.144], [9.624, 5.46, 11.467]]}, "run_times": ["melt and quench of 2 cells with the learned potential PET-MAD, 64 runs (165 atoms): 2,073 to 5,273 s each on 4 vCPUs (AMD EPYC, Intel Xeon).", "r²SCAN relaxation, 128 runs (165 atoms): 131 to 2,076 s each on 16 vCPUs (AMD EPYC, Intel Xeon).", "HSE06 single point, 4 runs (165 atoms): 405 to 463 s each on 16 vCPUs (AMD EPYC)."]}